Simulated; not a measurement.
{"formula": "Ca2Ta2O7", "space_group": "C2", "property": "relaxed structure and ground state", "method": {"name": "r²SCAN+rVV10", "program": "dft", "spin_orbit_shift_from": {"band gap": "r²SCAN+rVV10+SOC", "formation energy": "r²SCAN+rVV10+SOC"}, "in_general": "The crystal is relaxed with density functional theory in a plane-wave PAW code, using r²SCAN+rVV10, with spin. That is r²SCAN, a meta-GGA functional, with the nonlocal rVV10 term for dispersion forces. DFT starts from a learned potential's guess (PET-MAD or PET-OMat) where that lies near the starting structure, and from the starting structure too where the guess goes far. A few collinear magnetic orders are tried wherever a moment survives, and the relaxation keeps the starting symmetry unless such an order lowers it. All this is at 0 K, for perfectly ordered crystals, without zero-point energy, spin–orbit coupling or a Hubbard U.", "caveats": ["The edges weren't searched for, so the gap with spin–orbit coupling may be narrower."]}, "structure": {"cell": {"a": 12.683, "b": 7.356, "c": 42.363, "beta": 95.69}, "sites": [["Ca", "2a", 0, 0, 0], ["Ca", "2b", 0, 0.0178, 0.5], ["Ca", "4c", 0.0284, 0.2939, 0.3562], ["Ca", "4c", 0.0695, 0.7891, 0.9269], ["Ca", "4c", 0.0741, 0.0301, 0.7153], ["Ca", "4c", 0.1035, 0.7524, 0.5678], ["Ca", "4c", 0.1025, 0.2635, 0.5715], ["Ca", "4c", 0.1241, 0.5141, 0.8596], ["Ca", "4c", 0.1273, 0.2791, 0.1398], ["Ca", "4c", 0.1234, 0.7875, 0.1429], ["Ca", "4c", 0.1505, 0.5218, 0.4262], ["Ca", "4c", 0.1752, 0.7726, 0.288], ["Ca", "4c", 0.1839, 0.2708, 0.7877], ["Ca", "4c", 0.1926, 0.2637, 0.2917], ["Ca", "4c", 0.2464, 0.2426, 0.0031], ["Ta", "2a", 0, 0.5421, 0], ["Ta", "2b", 0, 0.5126, 0.5], ["Ta", "4c", 0.0363, 0.7724, 0.3559], ["Ta", "4c", 0.0617, 0.2644, 0.9307], ["Ta", "4c", 0.0608, 0.528, 0.2105], ["Ta", "4c", 0.0656, 0.0272, 0.2186], ["Ta", "4c", 0.0703, 0.5007, 0.7166], ["Ta", "4c", 0.1176, 0.0184, 0.8555], ["Ta", "4c", 0.1299, 0.0338, 0.4281], ["Ta", "4c", 0.1869, 0.7768, 0.784], ["Ta", "4c", 0.1888, 0.0111, 0.0705], ["Ta", "4c", 0.1881, 0.5141, 0.0716], ["Ta", "4c", 0.2111, 0.0182, 0.6417], ["Ta", "4c", 0.2121, 0.5207, 0.641], ["Ta", "4c", 0.2483, 0.7666, 0.4981], ["O", "4c", 0.0021, 0.7066, 0.3119], ["O", "4c", 0.0036, 0.5137, 0.4534], ["O", "4c", 0.0041, 0.0127, 0.4493], ["O", "4c", 0.0154, 0.3103, 0.3041], ["O", "4c", 0.0182, 0.0285, 0.1702], ["O", "4c", 0.0186, 0.2784, 0.2164], ["O", "4c", 0.0358, 0.0595, 0.0625], ["O", "4c", 0.0428, 0.5678, 0.2577], ["O", "4c", 0.0571, 0.4198, 0.0853], ["O", "4c", 0.0565, 0.1892, 0.885], ["O", "4c", 0.059, 0.798, 0.8749], ["O", "4c", 0.0591, 0.9785, 0.6488], ["O", "4c", 0.0608, 0.3238, 0.9754], ["O", "4c", 0.0611, 0.5147, 0.1652], ["O", "4c", 0.0653, 0.7257, 0.9772], ["O", "4c", 0.0649, 0.5955, 0.6288], ["O", "4c", 0.0677, 0.2398, 0.4064], ["O", "4c", 0.0728, 0.8275, 0.4017], ["O", "4c", 0.082, 0.9747, 0.7739], ["O", "4c", 0.0925, 0.5801, 0.7965], ["O", "4c", 0.1003, 0.0254, 0.2637], ["O", "4c", 0.1024, 0.3101, 0.5079], ["O", "4c", 0.1018, 0.7178, 0.507], ["O", "4c", 0.1177, 0.7795, 0.2102], ["O", "4c", 0.1376, 0.5182, 0.0259], ["O", "4c", 0.1388, 0.7576, 0.0795], ["O", "4c", 0.14, 0.5704, 0.3637], ["O", "4c", 0.1485, 0.9275, 0.3421], ["O", "4c", 0.1552, 0.4626, 0.9212], ["O", "4c", 0.1595, 0.27, 0.634], ["O", "4c", 0.1582, 0.3136, 0.7363], ["O", "4c", 0.1604, 0.7144, 0.7384], ["O", "4c", 0.1741, 0.0874, 0.9426], ["O", "4c", 0.1817, 0.5169, 0.6859], ["O", "4c", 0.1843, 0.9723, 0.0243], ["O", "4c", 0.1887, 0.2357, 0.8397], ["O", "4c", 0.1878, 0.9867, 0.5954], ["O", "4c", 0.196, 0.8517, 0.8289], ["O", "4c", 0.196, 0.0405, 0.1173], ["O", "4c", 0.2032, 0.0991, 0.2061], ["O", "4c", 0.208, 0.4592, 0.2251], ["O", "4c", 0.2131, 0.2059, 0.4561], ["O", "4c", 0.2103, 0.8193, 0.4534], ["O", "4c", 0.2261, 0.0134, 0.5138], ["O", "4c", 0.2323, 0.0377, 0.6887], ["O", "4c", 0.2318, 0.2659, 0.3511], ["O", "4c", 0.2343, 0.5304, 0.5958], ["O", "4c", 0.2357, 0.2596, 0.0621], ["O", "4c", 0.2487, 0.4855, 0.1147]], "relaxed_in": "r²SCAN+rVV10", "starting_structure": "a measured one from the Crystallography Open Database", "before_relaxation": {"space_group": "C2", "cell": {"a": 12.726, "b": 7.38, "c": 42.358, "beta": 95.77}, "sites": [["Ca", "2a", 0, 0, 0], ["Ca", "2b", 0, 0.017, 0.5], ["Ca", "4c", 0.0329, 0.277, 0.3564], ["Ca", "4c", 0.0643, 0.768, 0.9269], ["Ca", "4c", 0.0737, 0.0261, 0.7142], ["Ca", "4c", 0.1011, 0.7537, 0.5693], ["Ca", "4c", 0.1043, 0.267, 0.5716], ["Ca", "4c", 0.1237, 0.515, 0.8587], ["Ca", "4c", 0.1274, 0.2707, 0.1422], ["Ca", "4c", 0.1275, 0.7757, 0.1409], ["Ca", "4c", 0.1521, 0.5176, 0.4274], ["Ca", "4c", 0.1764, 0.7809, 0.2878], ["Ca", "4c", 0.1838, 0.267, 0.7875], ["Ca", "4c", 0.1858, 0.2807, 0.2889], ["Ca", "4c", 0.2469, 0.2422, 0.0023], ["Ta", "2a", 0, 0.5389, 0], ["Ta", "2b", 0, 0.5151, 0.5], ["Ta", "4c", 0.0361, 0.7717, 0.3559], ["Ta", "4c", 0.0606, 0.2609, 0.9306], ["Ta", "4c", 0.0618, 0.5286, 0.2112], ["Ta", "4c", 0.0659, 0.0284, 0.2184], ["Ta", "4c", 0.0715, 0.5022, 0.7159], ["Ta", "4c", 0.1174, 0.017, 0.8559], ["Ta", "4c", 0.1305, 0.0341, 0.4284], ["Ta", "4c", 0.186, 0.776, 0.7839], ["Ta", "4c", 0.1892, 0.0075, 0.0707], ["Ta", "4c", 0.1894, 0.508, 0.0717], ["Ta", "4c", 0.2112, 0.021, 0.642], ["Ta", "4c", 0.2126, 0.523, 0.641], ["Ta", "4c", 0.2482, 0.7679, 0.4982], ["O", "4c", 0.0022, 0.713, 0.3122], ["O", "4c", 0.003, 0.517, 0.4538], ["O", "4c", 0.0062, 0.009, 0.4492], ["O", "4c", 0.0145, 0.316, 0.3046], ["O", "4c", 0.0176, 0.024, 0.1706], ["O", "4c", 0.0185, 0.282, 0.2163], ["O", "4c", 0.0361, 0.057, 0.0629], ["O", "4c", 0.044, 0.562, 0.2583], ["O", "4c", 0.0546, 0.426, 0.0843], ["O", "4c", 0.0563, 0.188, 0.8849], ["O", "4c", 0.0585, 0.8, 0.875], ["O", "4c", 0.0595, 0.983, 0.6489], ["O", "4c", 0.0603, 0.323, 0.9753], ["O", "4c", 0.0627, 0.512, 0.1662], ["O", "4c", 0.0661, 0.723, 0.9772], ["O", "4c", 0.0674, 0.603, 0.628], ["O", "4c", 0.0701, 0.24, 0.4066], ["O", "4c", 0.0728, 0.836, 0.402], ["O", "4c", 0.0803, 0.973, 0.7738], ["O", "4c", 0.0926, 0.579, 0.7965], ["O", "4c", 0.1, 0.034, 0.2633], ["O", "4c", 0.1004, 0.313, 0.5069], ["O", "4c", 0.1031, 0.72, 0.5064], ["O", "4c", 0.1182, 0.781, 0.2124], ["O", "4c", 0.1364, 0.515, 0.0267], ["O", "4c", 0.1399, 0.759, 0.0788], ["O", "4c", 0.1408, 0.573, 0.3629], ["O", "4c", 0.1449, 0.937, 0.3429], ["O", "4c", 0.1563, 0.454, 0.9223], ["O", "4c", 0.1603, 0.274, 0.6346], ["O", "4c", 0.16, 0.322, 0.7363], ["O", "4c", 0.1611, 0.717, 0.7388], ["O", "4c", 0.1745, 0.091, 0.9425], ["O", "4c", 0.1815, 0.52, 0.6857], ["O", "4c", 0.1834, 0.974, 0.0248], ["O", "4c", 0.1865, 0.233, 0.8399], ["O", "4c", 0.1889, 0.991, 0.596], ["O", "4c", 0.1946, 0.851, 0.8291], ["O", "4c", 0.1969, 0.041, 0.1171], ["O", "4c", 0.2046, 0.101, 0.2053], ["O", "4c", 0.208, 0.458, 0.2259], ["O", "4c", 0.2142, 0.209, 0.4563], ["O", "4c", 0.2135, 0.819, 0.4537], ["O", "4c", 0.2274, 0.013, 0.5136], ["O", "4c", 0.2336, 0.042, 0.6888], ["O", "4c", 0.2345, 0.271, 0.3513], ["O", "4c", 0.2348, 0.532, 0.5962], ["O", "4c", 0.2377, 0.262, 0.0633], ["O", "4c", 0.2466, 0.492, 0.1156]]}}, "values": {"volume_Å3_per_atom": 12.77, "density_g_per_cm3": 6.55, "formation_energy_eV_per_atom": -3.36, "cohesive_energy_eV_per_atom": 7.09, "band_gap_eV": 3.85, "least_direct_gap_eV": 3.97, "formation_energy_with_spin_orbit_eV_per_atom": -3.357, "band_gap_with_spin_orbit_eV": 3.7, "magnetic_order": "none"}, "measured": ["The calculation began from the structure of COD 1526160 (Grey et al., Journal of Solid State Chemistry, 2001)."], "notes_on_the_results": {"notes": ["Relaxed Ca₂Ta₂O₇: space group C2, 154 atoms in the primitive cell, 12.77 Å³ per atom, 6.55 g/cm³", "Neighbours: Ca1, Ca5, Ca6, Ca7 and Ca11 have 8 O at 2.28 to 2.91 Å [more O from 3.47 Å]. Ca2 has 8 O (2 at 2.16, 4 at 2.52 to 2.56 and 2 at 2.87 Å, the nearest two 178° apart) [distorted CaO₈ hexagonal bipyramid]. Ca3 and Ca4 have 7 O (2 at 2.17 to 2.20 and 5 at 2.46 to 2.66 Å, the nearest two 168° apart) [1 more O at 3.17 to 3.18 Å]. Ca8 and Ca10 have 8 O at 2.36 to 3.05 Å [more O from 3.50 Å]. Ca9 and Ca12 have 7 O at 2.22 to 2.71 Å [more O from 3.17 Å]. Ca13 has 8 O (2 at 2.20 to 2.21 and 6 at 2.51 to 2.81 Å, the nearest two 173° apart) [CaO₈ hexagonal bipyramid]. Ca14 has 8 O (6 at 2.35 to 2.54 and 2 at 3.19 Å) [1 more O at 3.35 Å]. Ca15 has 8 O at 2.28 to 2.87 Å. Ta1, Ta2, Ta5, Ta6, Ta8, Ta9, Ta10, Ta11 and Ta13 have 6 O at 1.90 to 2.11 Å [TaO₆ octahedron, uneven bonds, angles 80 to 103°]. Ta3, Ta4, Ta12, Ta14 and Ta15 have 6 O at 1.92 to 2.02 Å [TaO₆ octahedron, angles 83 to 99°]. Ta7 has 6 O at 1.91 to 2.10 Å [TaO₆ octahedron, uneven bonds, angles 80 to 112°]. O1, O5, O7, O10, O12, O13, O16, O18, O20, O22, O25, O26, O27, O29, O30, O33, O34, O42, O43, O46 and O47 have 2 Ta at 1.93 to 2.11 Å (133 to 147° apart) and 2 Ca at 2.46 to 2.91 Å. O2, O3, O4, O11, O14, O15, O21, O31, O35, O36, O37, O39 and O45 have 1 Ta at 1.90 to 1.99 Å and 3 Ca at 2.16 to 2.48 Å. O6, O9, O28 and O40 have 2 Ta at 1.93 to 1.96 Å (138 to 145° apart) and 1 Ca at 2.56 to 2.81 Å. O8, O24, O38, O41 and O49 have 2 Ta at 1.92 to 2.06 Å (132 to 144° apart) and 2 Ca (1 at 2.48 to 2.75 and 1 at 2.86 to 3.19 Å). O17 has 1 Ta at 1.90 Å and 3 Ca (1 at 2.17 and 2 at 2.44 Å). O19, O23 and O48 have 2 Ta at 1.96 to 2.02 Å (136 to 137° apart) and 2 Ca at 2.48 to 2.59 Å. O32 has 2 Ta at 1.98 and 2.10 Å (129° apart) and 2 Ca at 2.39 and 2.71 Å. O44 has 2 Ta at 1.96 Å (139° apart) and 2 Ca at 2.85 and 2.87 Å. The shortest Ca–Ta distance is 3.37 Å, Ca–Ca 3.59 Å and Ta–Ta 3.63 Å.", "DFT ends in this structure both from the starting structure and from a learned potential's guess.", "Formation energy: −3.360 eV per atom, from fcc Ca (space group Fm-3m), bcc Ta (space group Im-3m) and O₂ molecules.", "Magnetism: no moments survive from a start with parallel spins.", "Band gap (r²SCAN+rVV10): 3.85 eV, indirect, from the zone-boundary point k = (1, 0, 0) to Γ. The least direct gap is 3.97 eV, at Γ. Here k is in the reciprocal axes of the conventional cell.", "Band gap in r²SCAN+rVV10, with spin–orbit coupling: 3.70 eV, against 3.85 eV without it. The edges weren't searched for, so the gap with it may be narrower. With it the least direct gap is 3.82 eV.", "In r²SCAN+rVV10 the coupling raises the formation energy by 0.003 eV per atom, to −3.357."]}, "run_times": {"this_calculation": ["The learned potential PET-MAD, first guess at the structure, which DFT may not use (154 atoms): 81 s on 4 vCPUs (Intel Xeon).", "r²SCAN+rVV10 single point, 4 runs (154 atoms): from 2.1 min (9 k-points) to 3.1 min (9 k-points, spin-polarised) on 16 vCPUs, summing to 11 min.", "r²SCAN+rVV10 relaxation, 2 runs (154 atoms, 9 k-points, 10 steps): 5.4 to 7.8 min each on 16 vCPUs (Intel Xeon).", "r²SCAN+rVV10 single point with band energies, 2 runs (154 atoms, 12 k-points): 4.8 min (bands at 24 k-points) and 6.2 min (bands at 20 k-points) on 16 vCPUs.", "r²SCAN+rVV10+SOC single point with band energies (154 atoms, 9 k-points, bands at 9 k-points): 13 min on 16 vCPUs (AMD EPYC).", "Together these used 13 vCPU-hours."]}}